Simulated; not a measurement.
{"film": "amorphous In–Sn–Zn oxide (In:Sn:Zn = 1:1:1)", "defect": "one H in an oxygen vacancy", "series": "Single H atoms in oxygen vacancies in amorphous In–Sn–Zn oxide (In:Sn:Zn = 1:1:1), from site to site", "method": "Plane-wave PAW DFT in our DFT code, at the one k-point (¼, ¼, ¼) and at the film's own fixed lattice. r²SCAN found the structures, with the middle of a smooth cutoff at 330 eV in the searches and then at 540 eV. HSE06, DD-PBE0 and HISS are single points at those structures, at 510 eV. DD-PBE0 has 1/ε∞ = 0.256 of exact exchange, by the film's calculated ε∞, and HISS is a double range-separated hybrid. An even number of electrons was relaxed without spin, and then tested for a lower magnetic state in r²SCAN, but in the hybrids only at saddles with a narrow gap. \"HSE06, relaxed\" is no single point, but has each structure converged again in HSE06. At each charge DFT relaxed starting structures about the site, and for a full shell that stayed there a learned potential proposed more. The lowest form at the site was taken, which needn't be the lowest in the cell. Where hops were searched, it then settled, step by step, into any lower minimum that it reaches with its electrons kept, either over less than 0.2 eV or, if that minimum is no hop away, by a way no higher than its lowest hop. Values are for the settled form unless they say otherwise. Only forms with the H on metal were searched, and a hydroxyl beside trapped electrons may lie lower, as one did by 1.1 eV in r²SCAN in a cell of amorphous SnO₂. Further electrons count as the defect's if a metal within 4.2 Å of the H has a good share of them, so their trap may be a new bond beside it. Some starts at −1 moved metals, an O or the H by 1 to 3 Å to make room for one, and how fast such a form arises is unknown. The learned potential followed up only the first round of those starts, and only where that gave a new or lower form. A formation energy has the Fermi level at the conduction edge, counts O from ½O₂ and H from ½H₂ at rest, and has Kumagai and Oba's correction for a charge's images. A level (q/q′) is the Fermi level at which those charges tie. Levels are counted from the same method's conduction edge in the perfect cell, with its atoms at rest, so a negative one is in the gap and a positive one in the band. That edge is at Γ, from a 2×2×2 mesh. Electrons that spread over more than a quarter of the atoms are the band's, and give no value. Atoms' shares and charges, lengths and harmonic wavenumbers are r²SCAN's. A free energy adds the ideal gas and three modes for each atom that comes or goes, and no other change in the film's vibrations or edges. To see whether the glass itself had relaxed, each full shell's form was undone, with any missing O put back in the best of up to 25 holes. A form one hop away wasn't, and may include such a gain. It's the end of one of the lowest few hops, and others may end lower. A metal counts as bonded to O and to H within 2.65 and 2.45 Å for In, 2.6 and 2.35 Å for Sn and 2.5 and 2.25 Å for Zn. A bond to O is broken or made if it passes that by 0.15 Å on both sides. Coordinates are in Å from the O, the vacant site, the H or the middle of two H.", "film's_making": "The film is modelled by 6 cubic and periodic cells of 150 atoms, with no surface and no hydrogen of their own. They're fully oxidised (In at +3, Sn at +4, Zn at +2), so no cation dopes them, and they have no carriers. A learned potential cooled each from a melt, at 30 K/ps from 1,900 to 700 K, at no pressure. Its cations began mixed at random, and cells so small can't show whether they would separate. 1 more of this film's cells was dropped for beginning to crystallise. r²SCAN relaxed the cells to zero pressure, though a cube keeps a shear stress, mostly of 1 to 2 GPa, and aged them: it put a vacancy (neutral, and +2) or a proton at each O, or a hydride beside each metal atom, relaxed, undid that and relaxed again, and kept forms that were over 0.04 eV lower with no O–O or metal–metal bond. A wider search can still find lower ones. A sputtered or ALD film isn't made so, and its structure may differ.", "known_errors": "A random sample of defects was repeated, across some tens of amorphous oxides of In or Sn with various other cations. At the same structures, 34 r²SCAN levels differed in VASP by 0.03 eV, and 70 formation energies by 0.05 (root mean squares; 2 and 4% of the gap). From each method's conduction edge, 136 levels lay on average 0.53 eV higher in r²SCAN than in the RPA with G₀W₀'s edge, and 0.38 higher in HSE06 (20 and 14% of G₀W₀'s gap). DD-PBE0's and HISS's differed from the RPA's by 2 and 4% of it (root mean squares), though their gaps are 19 and 23% wider. None of those was a one-electron level, or that of a hydroxyl's own search. The following tests are of the same methods in amorphous In–Ga–Zn oxides, and not in this film. At 34 sites r²SCAN's search was repeated with twice the effort and another seed. Of their 60 forms, 49 kept their energy within 0.05 eV. Seven came out lower, by up to 0.4 eV (about 30% of r²SCAN's gap), and four higher, by up to 0.75. Forms in five compositions were relaxed again in cells eight times as large, in r²SCAN at the lower cutoff and with no new search. Some bare vacancies then gave their electrons to the band, and fell by 0.4 to 1.5 eV (30% of r²SCAN's gap or more), so the small cell can hold forms that a film wouldn't. They were all three neutral ones whose filled level lay within 0.3 eV of the conduction edge, three of 13 from there to 0.7, and seven of nine at +1 within 0.6, but none of 13 deeper forms. With electrons kept at the defect, 39 levels moved by 0.05 eV (root mean square; 4% of that gap), and 81 formation energies by 0.06, but 20 others, in which more than five atoms move over 0.5 Å, by 0.18 (15%). Those tests were made before starts that rearrange the film were added at −1. With about twice the starts, that form's energy then stayed within 0.05 eV at 11 of 16 sites, fell at two, by up to 0.7 eV (about half of r²SCAN's gap), and rose at three, by up to 0.5. In cells eight times as large, 20 forms with two electrons trapped beside one H were relaxed again too. Five of the nine whose filled level lay over r²SCAN's conduction edge or within 0.3 eV of it gave them to the band, but none of 11 deeper ones. With their electrons kept, their levels moved by 0.05 eV (root mean square; 3% of r²SCAN's gap).", "lab_check": "Nothing that this method gives for defects in this film has been checked against measurements. Against six measured amorphous oxides with Sn or Mg, HSE06's gaps were on average 31% too narrow, and HISS's and DD-PBE0's 12 and 15% off (root mean squares). What follows is of the same method in oxides of In, Ga and Zn alone. We found no measured thermodynamic level or formation energy of this defect in an amorphous film, so those and their trends with composition are unchecked. In crystalline ZnO, r²SCAN makes H on an O site a shallow donor, as is observed. Five of hydrogen's harmonic wavenumbers in crystalline ZnO and In₂O₃ were 5.3% from measured ones in r²SCAN (root mean square, with the stretches' anharmonicity taken out), which just misses our bar of 5%. This defect's two were 8% low and 5% high. HSE06's gap of amorphous InGaZnO₄ is 21% under measured ones, and DD-PBE0's and HISS's are 8 to 9% over.", "cell": {"atoms": "In20 Sn20 Zn20 O90", "side_Å": 12.36, "film's_density_g/cm³": 6.49}, "site": "cell 3, site 132 (InSn2), an O that was chosen at random, apart from its cell's others", "that_O_in_the_perfect_film": {"its_metals_(and_how_many_O_each_has)": "Sn at 2.00 Å (6 O), Sn at 2.00 Å (6 O), In at 2.15 Å (6 O)", "Bader_charge_e": -1.3, "electron's_potential_energy_over_the_mean_at_O_eV": -0.15, "atoms_within_3.5_Å_xyz": "O 0.00 0.00 0.00; Sn -0.05 1.37 1.46; Sn -0.27 -1.88 -0.64; In -0.31 1.16 -1.78; O -0.27 -0.90 -2.44; O -0.95 2.58 -0.15; O 1.89 1.84 0.89; O -1.90 0.57 1.98; O 2.33 -0.71 1.39; O -2.37 -1.56 -0.29; O 1.87 1.54 -1.76; Zn 2.99 0.22 -0.09; O -0.05 -2.73 1.33; O 1.75 -2.47 -0.76; In -1.22 -1.34 2.59; O 0.46 0.05 3.22"}, "cell's_gap_eV": {"r²SCAN": 1.15, "HSE06": 2.19, "DD-PBE0": 2.94, "HISS": 3.1, "HSE06, relaxed": 2.28}, "calculated_static_permittivity_in_the_correction": 15.0, "charges": [{"charge": "+1", "starting_structures": "24", "hydrogen_is": "H on metal", "hydrogen": [{"nearest_O_Å": 2.595, "its_metals": "Sn at 1.91 Å (5 O), Sn at 1.99 Å (5 O)", "Bader_charge_e": -0.47}], "from_the_chosen_site_Å": 0.23, "film's_change": {"furthest_move": "O by 0.20 Å"}, "atoms_within_3.5_Å_xyz": "H 0.00 0.00 0.00; Sn -0.27 -1.72 -0.77; Sn -0.04 1.49 1.31; In -0.36 1.41 -2.04; O -0.22 -0.65 -2.50; O -1.85 0.63 1.71; O 2.23 -0.58 1.23; O 1.85 1.85 0.59; O -2.34 -1.38 -0.45; O -0.88 2.61 -0.33; O -0.05 -2.60 1.17; O 1.74 -2.30 -0.90; In -1.22 -1.24 2.48; Zn 3.08 0.30 -0.18; O 0.44 0.21 3.06; O 1.77 1.76 -2.03", "H's_wavenumbers_cm⁻¹": [1407, 799, 724], "formation_energy_eV": {"r²SCAN": 3.08, "HSE06": 3.08, "DD-PBE0": 3.43, "HISS": 3.79, "HSE06, relaxed": 3.13}, "of_which_the_images'_correction_in_r²SCAN_eV": 0.1, "a_lower_form_one_hop_away": {"hop": "from H on metal to a hydroxyl", "barrier_in_r²SCAN_eV": 1.15, "formation_energy_eV": {"r²SCAN": 2.4, "HSE06": 2.31, "DD-PBE0": 2.67, "HISS": 3.2, "HSE06, relaxed": 2.33}}, "to_add_for_a_free_energy_eV": {"note": "Those two gases can't be in equilibrium together. In H₂, water sets a far lower potential for O, which wasn't calculated."}}, {"charge": "0", "starting_structures": "10, of which 4 gave electrons to the conduction band", "hydrogen_is": "H on metal", "hydrogen": [{"nearest_O_Å": 2.498, "its_metals": "Sn at 1.81 Å (5 O), Sn at 2.17 Å (4 O)", "Bader_charge_e": -0.42}], "trapped_electrons": {"of_the_highest_filled_level": "Sn with 4 O has 29% (and gains 0.67 e)"}, "from_the_chosen_site_Å": 0.33, "film's_change": {"furthest_move": "Zn by 1.47 Å", "move_over_0.5_Å": "2 Zn and 3 O", "bonds_broken": "1 In–O, 1 Sn–O and 3 Zn–O", "bonds_made": "1 Sn–O and 4 Zn–O"}, "trapped_electrons'_Kohn–Sham_level_eV": {"r²SCAN": -0.39, "HSE06": -1.0, "DD-PBE0": -1.7, "HISS": -1.66, "HSE06, relaxed": -1.0}, "formation_energy_eV": {"r²SCAN": 3.89, "HSE06": 3.63, "DD-PBE0": 3.65, "HISS": 3.84, "HSE06, relaxed": 3.63}}, {"charge": "−1", "starting_structures": "128, of which 82 gave electrons to the conduction band, 5 trapped their charge elsewhere in the film and 2 went to another place or bonding", "hydrogen_is": "H on metal", "hydrogen": [{"nearest_O_Å": 2.542, "its_metals": "Sn at 1.76 Å (5 O), Sn at 2.23 Å (3 O)", "Bader_charge_e": -0.42}], "trapped_electrons": {"of_the_highest_filled_level": "Sn with 3 O has 31% (and gains 1.09 e)"}, "from_the_chosen_site_Å": 0.3, "film's_change": {"furthest_move": "Zn by 1.49 Å", "move_over_0.5_Å": "2 Zn and 4 O", "bonds_broken": "1 In–O, 2 Sn–O and 3 Zn–O", "bonds_made": "1 In–O, 1 Sn–O and 3 Zn–O"}, "atoms_within_3.5_Å_xyz": "H 0.00 0.00 0.00; Sn -0.18 -1.62 -0.66; Sn -0.24 1.68 1.44; In -0.31 1.44 -2.02; O -0.24 -0.62 -2.45; O 2.17 -0.47 1.26; O -1.96 0.61 1.82; O -2.34 -1.36 -0.41; O 0.04 -2.61 1.24; O -1.01 2.68 -0.44; O 1.83 -2.26 -0.84; In -1.26 -1.24 2.60; O 1.77 1.87 -1.88; Zn 3.32 0.27 -0.04; O 0.35 -0.21 3.44", "H's_wavenumbers_cm⁻¹": [1651, 735, 680], "trapped_electrons'_Kohn–Sham_level_eV": {"r²SCAN": -0.19, "HSE06": -0.79, "DD-PBE0": -1.5, "HISS": -1.37, "HSE06, relaxed": -0.86}, "formation_energy_eV": {"r²SCAN": 3.92, "HSE06": 3.35, "DD-PBE0": 3.04, "HISS": 3.1, "HSE06, relaxed": 3.31}, "of_which_the_images'_correction_in_r²SCAN_eV": 0.06, "to_add_for_a_free_energy_eV": {"note": "Those two gases can't be in equilibrium together. In H₂, water sets a far lower potential for O, which wasn't calculated."}}], "level_(+1/−1)_from_the_conduction_edge_eV": {"r²SCAN": 0.42, "HSE06": 0.13, "DD-PBE0": -0.2, "HISS": -0.35, "HSE06, relaxed": 0.09}, "that_level_with_the_lower_forms_one_hop_away_eV": {"r²SCAN": 0.76, "HSE06": 0.52, "DD-PBE0": 0.19, "HISS": -0.05, "HSE06, relaxed": 0.49}, "stable_charge_at_the_conduction_edge,_before_any_hop": {"r²SCAN": "+1", "HSE06": "+1", "DD-PBE0": "−1", "HISS": "−1", "HSE06, relaxed": "+1"}, "those_methods_agree_on_it": false, "formation_energy_of_this_site's_vacancy_with_no_H,_before_any_settling_elsewhere,_by_charge_eV": {"+2": {"r²SCAN": 3.66, "HSE06": 3.77, "DD-PBE0": 4.45, "HISS": 4.96, "HSE06, relaxed": 3.83}, "0": {"r²SCAN": 3.45, "HSE06": 3.29, "DD-PBE0": 3.33, "HISS": 3.88, "HSE06, relaxed": 3.29}}, "energy_of_filling_it_from_H₂,_for_each_H,_with_electrons_at_the_conduction_edge_eV": {"from charge 0 to +1": {"r²SCAN": -0.37, "HSE06": -0.21, "DD-PBE0": 0.1, "HISS": -0.08, "HSE06, relaxed": -0.16}, "from charge +2 to +1": {"r²SCAN": -0.58, "HSE06": -0.68, "DD-PBE0": -1.02, "HISS": -1.17, "HSE06, relaxed": -0.7}}, "notes": ["At charge 0, in r²SCAN, the highest filled level lies over the conduction edge or within 0.6 eV of it, so in a larger cell the band may take its electrons.", "At charge −1, in r²SCAN, the highest filled level lies over the conduction edge or within 0.3 eV of it, so in a larger cell the band may take its electrons.", "In DD-PBE0, the other charge is the stable one after that hop."], "note_on_the_runs": "A run of rough relaxations has up to four, with the time of all and the steps of the longest.", "run_times": ["rough r²SCAN relaxations of a search, in our DFT code, 75 runs (150 atoms): 61 to 2,247 s each on 4 vCPUs (AMD EPYC, AMD EPYC 9755, Intel Xeon).", "relaxations with a learned potential, and not DFT, 2 runs (150 atoms): 6 s each on one shared H100.", "r²SCAN relaxation and single point, in our DFT code, 6 runs (150 atoms): 159 to 692 s each on 8 vCPUs (AMD EPYC, AMD EPYC 9755, Intel Xeon).", "single points in HSE06, DD-PBE0, HISS, with the search for lower states, in our DFT code, 6 runs (150 atoms): 38 to 114 s each on one H100.", "HSE06 relaxation and single point, in our DFT code, 6 runs (150 atoms): 24 to 58 s each on one H100.", "r²SCAN force constants by finite differences, in our DFT code, 3 runs (150 atoms): 184 to 281 s each on 8 vCPUs (AMD EPYC, AMD EPYC 9755).", "the molecule O₂ in each method, in our DFT code (2 atoms): 66 s on one H200.", "the molecule H₂ in each method, in our DFT code (2 atoms): 73 s on one H200.", "single points in r²SCAN, HSE06, DD-PBE0, HISS, with the search for lower states, in our DFT code (150 atoms): 4,031 s on 32 vCPUs (Intel Xeon).", "single points in HSE06, with the search for lower states, in our DFT code (150 atoms): 1,138 s on 32 vCPUs (Intel Xeon)."]}